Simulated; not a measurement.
{"formula": "C30H30O6S2", "space_group": "C2", "property": "orbital make-up of the electronic states", "method": {"name": "r²SCAN+rVV10, with Löwdin's projections of the states", "program": "our DFT code", "known_error": "In our tests on 61 crystals, our DFT code and VASP agreed within 0.05 eV on a centre and 1 point on a share nine times in ten, but another choice of orbitals often changes a share by 10 to 60% of itself, and typically moves a centre by 0.1 eV, or by 0.3 for an early metal's d and 0.7 for a metal's p."}, "notes": ["Our DFT code projects the states on free atoms' orbitals, made orthogonal by Löwdin's method, and our own script averages over energy, so counts and shares are approximate.", "A shell's centre is the mean energy of the middle 80% of its filled states, over all its element's atoms, and its marks are the means around their 10% and 90% points. Its count includes its share of the bonds, so a formally empty shell has one too.", "Energies are from the valence-band top, and states are counted down to −12 eV. A shell may have gaps between its marks, so its centre is a mean and needn't be a level. Weight in a distant band can pull a mark far out, and the centre too.", "The shares of the highest filled and the lowest empty state are means over any states that are degenerate with them. Those within 0.3 eV can differ, since a flatter band nearby can outweigh that state.", "The rest of the states lies in shells that aren't named, such as most elements' outer s, or in no orbital, as between the atoms.", "The remaining notes are on the crystal's structure and ground state.", "In a crystal of molecules, the gap in r²SCAN+rVV10 was typically 35 to 45% narrower than by G₀W₀ in our tests."], "caution": "Some of these results are doubtful; see the notes after them.", "structure": {"cell": {"a": 13.338, "b": 10.457, "c": 9.907, "beta": 113.39}, "sites": [["C", "4c", 0.0594, 0.0107, 0.0447], ["C", "4c", 0.0704, 0.742, 0.3758], ["C", "4c", 0.0828, 0.8524, 0.7838], ["C", "4c", 0.111, 0.1061, 0.1478], ["C", "4c", 0.1227, 0.9104, 0.0276], ["C", "4c", 0.1432, 0.4898, 0.1896], ["C", "4c", 0.1623, 0.3836, 0.4266], ["C", "4c", 0.1754, 0.5791, 0.1109], ["C", "4c", 0.171, 0.1374, 0.6659], ["C", "4c", 0.2018, 0.4741, 0.3412], ["C", "4c", 0.223, 0.1016, 0.2312], ["C", "4c", 0.2044, 0.0479, 0.5886], ["C", "4c", 0.2149, 0.5, 0.7833], ["C", "4c", 0.2336, 0.9043, 0.1162], ["C", "4c", 0.2324, 0.1539, 0.8151], ["H", "4c", 0.0332, 0.9391, 0.7429], ["H", "4c", 0.0615, 0.1839, 0.1603], ["H", "4c", 0.1048, 0.823, 0.4496], ["H", "4c", 0.0837, 0.4156, 0.4253], ["H", "4c", 0.0901, 0.6542, 0.4399], ["H", "4c", 0.0705, 0.4324, 0.1342], ["H", "4c", 0.1038, 0.738, 0.2914], ["H", "4c", 0.0983, 0.1951, 0.612], ["H", "4c", 0.1285, 0.5922, -0.0058], ["H", "4c", 0.1274, 0.4951, 0.7204], ["H", "4c", 0.1471, 0.2883, 0.378], ["H", "4c", 0.1681, 0.8702, 0.8024], ["H", "4c", 0.1582, 0.0371, 0.471], ["H", "4c", 0.22, 0.3762, 0.5407], ["H", "4c", 0.2631, 0.1781, 0.3073], ["O", "4c", 0.0459, 0.7514, 0.689], ["O", "4c", 0.072, 0.3035, 0.8163], ["O", "4c", 0.0775, 0.8176, 0.923], ["S", "4c", 0.1886, 0.2737, 0.9115]], "relaxed_in": "r²SCAN+rVV10", "starting_structure": "a measured one from the Crystallography Open Database"}, "values": {"filled_shells": {"C 2p": {"electrons_per_atom": 2.8, "centre_eV": -4.88, "lower_mark_eV": -9.3, "upper_mark_eV": -1.1}, "H 1s": {"electrons_per_atom": 0.7, "centre_eV": -5.55, "lower_mark_eV": -10.2, "upper_mark_eV": -2.5}, "O 2p": {"electrons_per_atom": 4.5, "centre_eV": -3.6, "lower_mark_eV": -7.9, "upper_mark_eV": -0.9}, "S 3p": {"electrons_per_atom": 2.8, "centre_eV": -4.94, "lower_mark_eV": -8.4, "upper_mark_eV": -0.7}}, "shares_within_0.3_eV_of_the_valence_band_top_percent": {"C 2p": 36, "O 2p": 36, "S 3p": 17, "H 1s": 2, "the rest": 9}, "shares_within_0.3_eV_of_the_conduction_band_bottom_percent": {"C 2p": 84, "S 3p": 3, "H 1s": 2, "O 2p": 1, "the rest": 10}, "shares_of_the_highest_filled_state_percent": {"C 2p": 38, "O 2p": 33, "S 3p": 18, "H 1s": 1, "the rest": 10}, "shares_of_the_lowest_empty_state_percent": {"C 2p": 83, "H 1s": 3, "S 3p": 2, "O 2p": 1, "the rest": 10}}, "ground_state": {"method": "r²SCAN+rVV10", "program": "our DFT code", "energy_above_hull_meV_per_atom": 228, "magnetic_order": "none"}, "notes_on_the_results": {"notes": ["What a shell has below the lowest energy that is counted, as in the 2s bands of N, O and F, is left out, so its count can be short. That limit may run through a band here, so the marks and centres of H 1s may depend on it.", "The remaining notes are on the crystal's structure and ground state.", "Its volume ends 9% smaller than in the measured structure from which it began. The calculation leaves out thermal and zero-point expansion."]}, "run_times": {"this_property": ["Our DFT code, r²SCAN+rVV10 single point with density of states (68 atoms, 48 k-points, 294-point k-mesh for the density of states): 4.8 min on 16 vCPUs (Intel Xeon)."]}}